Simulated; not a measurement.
{"formula": "Zn2GaV3O11", "space_group": "P-1", "property": "elastic stiffness", "method": {"name": "r²SCAN, from the stresses under strains of about 1% with the atoms relaxed, at 0 K", "program": "dft", "known_error": "In our tests of r²SCAN on semiconductors and insulators without moments, the bulk modulus was typically 6% from the measured one (167 crystals), and the shear modulus 4%, mostly too high (57)."}, "notes": ["The constants are the independent ones, in Voigt's notation, with x along a and y in the plane of a and b.", "The first three moduli are a polycrystal's, as Hill's means of Reuss's and Voigt's bounds, and they give the sound speeds and the Debye temperature. The hydrostatic bulk modulus is a single crystal's, in the limit of zero pressure. The minimum conductivity is Cahill's estimate of what vibrations alone would carry in the same solid fully disordered, at high temperature, and isn't the crystal's.", "An elastically stable crystal can still have unstable vibrations.", "The remaining notes are on the crystal's structure and ground state.", "In our tests on thirteen oxides of pentavalent V, the gap in r²SCAN was from 13% narrower than the measured one to 30% wider, and more often wider."], "structure": {"cell": {"a": 6.455, "b": 6.799, "c": 9.845, "alpha": 97.83, "beta": 101.73, "gamma": 101.36}, "sites": [["Zn", "2i", 0.1779, 0.3785, 0.3367], ["Zn", "2i", 0.2147, 0.9953, 0.7221], ["Ga", "2i", 0.3108, 0.3241, 0.9974], ["V", "2i", 0.2447, 0.8223, 0.0252], ["V", "2i", 0.3017, 0.9256, 0.3861], ["V", "2i", 0.3248, 0.5148, 0.7125], ["O", "2i", 0.0182, 0.288, 0.0039], ["O", "2i", 0.1103, 0.0661, 0.3525], ["O", "2i", 0.1527, 0.6823, 0.7245], ["O", "2i", 0.1875, 0.6837, 0.3589], ["O", "2i", 0.255, 0.3001, 0.7864], ["O", "2i", 0.284, 0.0297, 0.9401], ["O", "2i", 0.3057, 0.432, 0.5453], ["O", "2i", 0.3469, 0.922, 0.1951], ["O", "2i", 0.3759, 0.6227, 0.9884], ["O", "2i", 0.3868, 0.9918, 0.5794], ["O", "2i", 0.3931, 0.3709, 0.2111]], "relaxed_in": "r²SCAN", "starting_structure": "a calculated one from the Materials Project"}, "values": {"bulk_modulus_GPa": 137, "shear_modulus_GPa": 41.9, "young_modulus_GPa": 114, "poisson_ratio": 0.36, "elastically_stable": true, "elastic_constants_GPa": {"C11": 218, "C12": 105, "C13": 112, "C22": 210, "C23": 101, "C33": 181, "C44": 43.2, "C55": 33.8, "C66": 41.3, "C14": -2.7, "C15": 4.2, "C16": -7.3, "C24": -2.8, "C25": -4.6, "C26": -5.1, "C34": -7.4, "C35": 7.9, "C36": 1.4, "C45": -4.5, "C46": -0.1, "C56": -2.9}, "density_g_per_cm3": 4.31, "hydrostatic_bulk_modulus_GPa": 136, "bulk_modulus_bounds_GPa": [136, 138], "shear_modulus_bounds_GPa": [40.8, 43.0], "universal_anisotropy_index": 0.28, "bulk_over_shear_modulus": 3.28, "young_moduli_along_x_y_z_GPa": [135, 139, 106], "linear_compressibilities_along_x_y_z_per_TPa": [1.91, 2.34, 3.07], "longitudinal_sound_speed_km_per_s": 6.7, "transverse_sound_speed_km_per_s": 3.12, "mean_sound_speed_km_per_s": 3.51, "debye_temperature_K": 457, "minimum_lattice_thermal_conductivity_W_per_m_K": 1.4}, "ground_state": {"method": "r²SCAN", "program": "dft", "energy_above_hull_meV_per_atom": 2, "magnetic_order": "none"}, "run_times": {"this_property": ["r²SCAN relaxation in a fixed cell for the elastic constants, 10 runs (34 atoms, 60 k-points): from 25 s (4 steps) to 2.0 min (7 steps) on 16 vCPUs, summing to 10 min.", "r²SCAN relaxation in a fixed cell for the elastic constants, 3 runs (34 atoms, 60 k-points, 6 steps): 5 s each on one H100 GPU, summing to 14 s.", "Together these used 2.7 vCPU-hours and 14 s of an H100."]}}